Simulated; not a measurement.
{"formula": "SbTeSe4", "space_group": "P2/m", "property": "optical response and colour of a metal", "method": {"name": "r²SCAN+rVV10", "program": "dft", "known_error": "In our tests on 21 metals, its reflectance near 633 nm missed the measured one by 4 percentage points in the median, but by 19 to 28 in copper, TiN and AuAl₂, and in an earlier test by 38 in VN."}, "notes": ["The spectrum is that of independent particles, without local fields or spin–orbit coupling. The free electrons' damping isn't calculated, but taken as 0.1 eV. The transitions between bands are smeared by 0.1 eV, and their lifetimes, which would smooth peaks and dips, are left out.", "A reflectance is a flat surface's at normal incidence, and the colour is that of its mirror reflection in daylight. They and ε are means over polarisations. The film is free-standing and has that mean ε, and the sunlight is AM1.5G. The sphere is far smaller than the wavelength, and a value for a range is a mean over photon energy.", "Local fields would change ε most for light polarised perpendicular to its layers.", "The lowest plasmon is taken as the first energy at which ε₁ rises through zero with an ε₂ under 2, or under 5 if that zero is sharp. The strongest peak of energy loss can lie far higher."], "values": {"unscreened_plasma_energy_of_free_electrons_eV": 2.63, "least_unscreened_plasma_energy_over_polarisations_eV": 2.45, "polarisation_of_plasmon_and_onset": "in the direction in which the crystal conducts best", "lowest_plasmon_eV": 7.62, "interband_onset_eV": 0.41, "reflectance_percent": {"450 nm": 51, "550 nm": 51, "633 nm": 47, "650 nm": 46}, "permittivity_at_633_nm": {"ε1": 25, "ε2": 11}, "interband_ε2": {"0.5 eV": 11, "0.75 eV": 15, "1 eV": 3.1, "1.25 eV": 3.9, "1.5 eV": 5.4, "2 eV": 13, "3 eV": 26, "5 eV": 7.7}, "colour_CIELAB": {"L*": 76, "a*": -3, "b*": -1, "C*": 3}, "sunlight_absorbed_by_an_opaque_piece_percent": 56, "daylight_through_a_10_nm_film_percent": 19, "width_of_hyperbolic_range_eV": 0.0, "absorption_of_a_small_sphere_in_water_um2_per_um3": {"400 to 700 nm": 6.3, "700 to 1350 nm": 2.4}, "mean_interband_ε2_from_800_to_2500_nm": 9.1}, "structure": {"cell": {"a": 6.763, "b": 3.866, "c": 6.637, "beta": 110.94}, "sites": [["Sb", "1a", 0, 0, 0], ["Te", "1e", 0.5, 0.5, 0], ["Se", "2m", 0.2365, 0, 0.7294], ["Se", "2n", 0.2613, 0.5, 0.2702]], "relaxed_in": "r²SCAN+rVV10", "starting_structure": "a calculated one from the Alexandria database"}, "ground_state": {"method": "r²SCAN+rVV10", "program": "dft", "energy_above_hull_meV_per_atom": 39, "magnetic_order": "none"}, "notes_on_the_results": {"notes": ["The free electrons' plasma energy is 2.63 eV (2.8 at 18° from a, 2.6 along b and 2.5 at 39° from c). The plasmon is given for light polarised in the direction in which the crystal conducts best. That polarisation's ε₁ first rises through zero at 0.48 eV, but with an ε₂ of 12 that is too damped to count as a plasmon. The lowest zero that is sharp, or has little loss, is the plasmon at 7.62 eV.", "Up to 8 eV, the mean ε₂ of the transitions between bands has local peaks of 30 at 0.6 eV and 26 at 3.0 eV. For light polarised in the direction in which the crystal conducts best, the ε₂ of the transitions between bands first reaches 1 at 0.41 eV. A clear window, in which it stays under 1 just above the plasmon, is looked for only where the plasmon lies under 5 eV.", "At 633 nm, depending on the polarisation, the reflectance runs from 43 to 50%, a contrast of 6 points by the unrounded values.", "Between 0.5 and 5 eV, a small sphere of it in water absorbs with its most prominent peak at 0.87 eV, where its cross-section for each volume is 9.1 μm² per μm³ and ε is −1.9 + 6.8i for the polarisation that absorbs most. By 5 eV that cross-section has risen further, to 57. The sphere's plasmon needs ε₁ near −3.5 and a small ε₂.", "From 3.15 eV to 3.46 eV, ε₁ is negative for one polarisation and positive for another, and that is the widest of several such stretches. But to count as hyperbolic it has to be larger in size than ε₂ in both, and no such range is 0.05 eV wide. Within that stretch it comes nearest at 3.38 eV, where ε is −1.4 + 30i at 13° from a and 0.99 + 20i along b."]}, "run_times": {"this_property": ["r²SCAN+rVV10 single point with independent-particle optics (6 atoms, 384 k-points, 45 empty bands): 30 min on 4 vCPUs (AMD EPYC)."]}}